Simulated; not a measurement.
{"formula": "Sr2NiPt4Sn3", "space_group": "P-4m2", "property": "band gap", "method": {"name": "HSE06, without phonons or spin–orbit coupling", "program": "dft", "known_error": "In our tests HSE06 closed several narrow gaps, of up to 0.3 eV, and an optical one of 0.75 eV. A zero can also be false where the real crystal has a lower symmetry."}, "notes": ["The remaining notes are on the crystal's structure and ground state.", "r²SCAN can give a metal moments that are too large, or that the real one lacks, and can choose the wrong order."], "caution": "The crystal's structure or ground state is in some doubt; see the notes after the results.", "values": {"band_gap_eV": 0.0}, "structure": {"cell": {"a": 4.528, "c": 10.728}, "sites": [["Sr", "2g", 0, 0.5, 0.2435], ["Ni", "1a", 0, 0, 0], ["Pt", "1c", 0.5, 0.5, 0.5], ["Pt", "1d", 0, 0, 0.5], ["Pt", "2g", 0, 0.5, 0.8761], ["Sn", "1b", 0.5, 0.5, 0], ["Sn", "2g", 0, 0.5, 0.6307]], "relaxed_in": "r²SCAN", "starting_structure": "a calculated one from the Alexandria database"}, "ground_state": {"method": "r²SCAN", "program": "dft", "energy_above_hull_meV_per_atom": 89, "band_gap_eV": 0.0, "band_gap_with_spin_orbit_eV": 0.0, "magnetic_order": "antiferromagnetic"}, "notes_on_the_results": {"notes": ["The remaining notes are on the crystal's structure and ground state.", "In its magnetic order, a distortion strains the crystal by up to 0.4% and shifts atoms by up to 0.05 Å, which is averaged out in the structure that is given."]}, "run_times": {"this_property": ["HSE06 single point with band energies (20 atoms, 54 k-points, bands at 9 k-points, spin-polarised): 4.5 min on 32 vCPUs (Intel Xeon).", "HSE06 single point (20 atoms, 54 k-points, spin-polarised): 3.4 min on 32 vCPUs (Intel Xeon).", "Together these used 4.2 vCPU-hours."]}}